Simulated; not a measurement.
{"formula": "Na2InSbCl6", "space_group": "R3", "property": "orbital make-up of the electronic states", "method": {"name": "r²SCAN+rVV10, with Löwdin's projections of the states", "program": "our DFT code", "known_error": "In our tests on 61 crystals, our DFT code and VASP agreed within 0.05 eV on a centre and 1 point on a share nine times in ten, but another choice of orbitals often changes a share by 10 to 60% of itself, and typically moves a centre by 0.1 eV, or by 0.3 for an early metal's d and 0.7 for a metal's p."}, "notes": ["Our DFT code projects the states on free atoms' orbitals, made orthogonal by Löwdin's method, and our own script averages over energy, so counts and shares are approximate.", "A shell's centre is the mean energy of the middle 80% of its filled states, over all its element's atoms, and its marks are the means around their 10% and 90% points. Its count includes its share of the bonds, so a formally empty shell has one too.", "Energies are from the valence-band top, and states are counted down to −17 eV. A shell may have gaps between its marks, so its centre is a mean and needn't be a level. Weight in a distant band can pull a mark far out, and the centre too.", "The shares of the highest filled and the lowest empty state are means over any states that are degenerate with them. Those within 0.3 eV can differ, since a flatter band nearby can outweigh that state.", "The rest of the states lies in shells that aren't named, such as most elements' outer s, or in no orbital, as between the atoms. Most metals' empty p shells aren't projected on, so their neighbours' counts and shares take in part of that weight.", "These states are calculated without spin–orbit coupling, which would split In 5p and Sb 5p.", "The remaining notes are on the crystal's structure and ground state.", "The gap of a halide in r²SCAN+rVV10 is typically 25 to 35% too narrow, by our tests.", "With spin–orbit coupling a gap in r²SCAN+rVV10 is usually too narrow, so it needn't be nearer the real one than the gap without."], "values": {"filled_shells": {"In 5s": {"electrons_per_atom": 1.9, "centre_eV": -1.94, "lower_mark_eV": -4.8, "upper_mark_eV": -0.2}, "In 5p": {"electrons_per_atom": 0.8, "centre_eV": null, "lower_mark_eV": null, "upper_mark_eV": -2.0}, "Sb 5s": {"electrons_per_atom": 1.9, "centre_eV": -7.69, "lower_mark_eV": -12.1, "upper_mark_eV": -0.9}, "Sb 5p": {"electrons_per_atom": 1.9, "centre_eV": null, "lower_mark_eV": null, "upper_mark_eV": -3.4}, "Cl 3p": {"electrons_per_atom": 5.5, "centre_eV": -2.8, "lower_mark_eV": -4.5, "upper_mark_eV": -1.7}}, "shares_within_0.3_eV_of_the_valence_band_top_percent": {"In 5s": 46, "Cl 3p": 45, "Sb 5s": 4, "Sb 5p": 2, "In 5p": 1, "the rest": 2}, "shares_within_0.3_eV_of_the_conduction_band_bottom_percent": {"Sb 5p": 53, "Cl 3p": 19, "In 5p": 16, "the rest": 11}, "shares_of_the_highest_filled_state_percent": {"Cl 3p": 49, "In 5s": 35, "Sb 5s": 9, "In 5p": 4, "Sb 5p": 2, "the rest": 2}, "shares_of_the_lowest_empty_state_percent": {"Sb 5p": 52, "In 5p": 18, "Cl 3p": 17, "the rest": 13}}, "structure": {"cell": {"a": 7.15, "c": 18.832}, "sites": [["Na", "3a", 0, 0, 0], ["Na", "3a", 0, 0, 0.479], ["In", "3a", 0, 0, 0.1973], ["Sb", "3a", 0, 0, 0.678], ["Cl", "9b", 0.0157, 0.3459, 0.7506], ["Cl", "9b", 0.03, 0.6073, 0.257]], "relaxed_in": "r²SCAN+rVV10", "starting_structure": "a calculated one from the Alexandria database"}, "ground_state": {"method": "r²SCAN+rVV10", "program": "our DFT code", "energy_above_hull_meV_per_atom": 134, "magnetic_order": "none"}, "notes_on_the_results": {"notes": ["Part of In 5p lies far down, among the s bands, which pull its lower mark down to −15.2 eV, and can pull its centre too, which comes out at −5.31 eV, so neither is given as a value.", "Part of Sb 5p lies far down, among the s bands, which pull its lower mark down to −15.1 eV, and can pull its centre too, which comes out at −5.54 eV, so neither is given as a value."]}, "run_times": {"this_property": ["Our DFT code, r²SCAN+rVV10 single point with density of states (10 atoms, 5×5×5 k-mesh, 10×10×10 k-mesh for the density of states): 20 s on 16 vCPUs (AMD EPYC)."]}}